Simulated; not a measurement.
{"material": "amorphous Zr₇₆Ta₂₄ oxide", "nominal_atomic_percent": {"O": 67.95, "Ta": 7.69, "Zr": 24.36}, "how_its_cells_were_made": "The learned potential PET-MAD-S 1.6 cooled 6 melts of about 102 atoms (starting temperature 3500 to 4300 K) at 78 to 95 K/ps, with its pressure corrected to DFT's, to 45% of their starting temperature, and then to 300 K in a few ps. VASP, in r²SCAN+rVV10 without spin, then relaxed each glass's atoms and volume at 0 K. Springs kept the hot anions from pairing. So fast a quench leaves more disorder than a real glass has, and the composition may really crystallise or unmix.", "cell": "Number 3 of 6. One cell's values scatter about the glass's.", "atoms_in_the_cell": {"O": 70, "Ta": 8, "Zr": 25}, "structure": {"method": "A learned potential's quench, last relaxed in r²SCAN+rVV10 by our DFT code.", "cubic_cell_side_angstrom": 10.969, "positions_angstrom": {"O": [[7.91, 10.77, 9.6], [10.27, 4.35, 3.22], [6.06, 6.79, 9.84], [4.89, 7.99, 7.25], [4.09, 10.67, 0.05], [1.99, 0.92, 1.7], [7.71, 1.37, 7.09], [10.13, 1.15, 8.78], [1.99, 6.45, 3.56], [0.11, 5.15, 5.39], [8.81, 6.42, 5.09], [7.39, 0.98, 4.1], [3.44, 8.8, 1.88], [7.9, 5.35, 3.09], [2.4, 4.15, 5.54], [5.23, 5.76, 5.05], [4.74, 8.71, 4.59], [5.86, 8.71, 0.59], [1.13, 4.23, 1.22], [6.14, 3.3, 1.8], [3.31, 5.51, 10.5], [8.92, 4.69, 6.95], [5.26, 5.0, 8.04], [0.77, 0.5, 6.89], [7.36, 8.5, 5.29], [7.79, 1.12, 0.86], [6.32, 10.59, 2.06], [8.33, 7.36, 1.44], [4.19, 10.91, 3.43], [7.75, 5.3, 0.14], [9.6, 2.72, 5.49], [8.88, 9.57, 2.72], [9.0, 6.66, 8.81], [9.83, 1.34, 2.7], [0.83, 2.48, 10.33], [0.81, 9.35, 2.42], [1.29, 2.58, 3.34], [10.52, 10.91, 0.45], [5.41, 5.87, 1.75], [8.59, 9.28, 7.48], [8.04, 3.48, 9.08], [0.93, 8.51, 0.01], [3.28, 8.36, 9.56], [3.52, 1.14, 8.45], [5.96, 1.66, 10.07], [0.82, 5.41, 9.3], [4.93, 2.97, 4.52], [10.5, 6.49, 0.39], [2.62, 3.56, 8.46], [0.23, 7.03, 7.41], [0.31, 3.23, 7.63], [7.11, 6.65, 7.06], [10.47, 8.57, 5.42], [3.55, 3.88, 2.71], [2.85, 9.78, 7.35], [9.31, 8.72, 10.43], [5.54, 10.11, 8.96], [5.63, 10.95, 6.21], [3.01, 5.96, 7.31], [6.36, 7.8, 2.91], [7.27, 3.72, 4.94], [2.99, 1.21, 5.26], [5.74, 4.11, 10.3], [10.24, 7.19, 2.92], [3.37, 2.94, 10.82], [1.83, 10.85, 9.81], [10.96, 9.33, 8.62], [9.39, 3.36, 0.81], [2.02, 9.3, 5.05], [5.15, 2.73, 7.05]], "Ta": [[6.59, 6.99, 0.78], [5.84, 7.46, 5.8], [5.03, 9.26, 2.67], [9.83, 10.49, 9.73], [8.25, 0.4, 2.59], [1.76, 4.16, 10.39], [9.15, 4.44, 4.9], [3.58, 10.23, 9.12]], "Zr": [[8.3, 7.69, 3.59], [1.35, 4.6, 3.78], [2.1, 10.03, 0.83], [6.04, 4.45, 3.46], [9.11, 7.43, 6.82], [0.92, 8.05, 3.92], [3.73, 10.37, 5.51], [4.4, 4.28, 0.91], [0.81, 9.57, 6.75], [1.42, 1.63, 8.45], [4.63, 2.86, 9.04], [10.25, 8.52, 1.25], [7.35, 5.42, 8.79], [4.13, 6.7, 8.89], [6.21, 10.8, 10.92], [7.1, 10.49, 7.67], [0.29, 2.15, 1.54], [9.42, 5.28, 1.51], [9.31, 2.72, 7.51], [6.33, 1.85, 5.58], [1.14, 5.06, 7.16], [7.44, 3.04, 0.06], [10.85, 7.34, 9.51], [4.21, 4.4, 6.3], [3.17, 1.84, 3.42]]}}, "density": {"method": "The volume that VASP's r²SCAN+rVV10 gave after the learned potential's quench.", "known_error": "It was 4% from the measured density (root mean square) in 45 oxide glasses and dense films.", "g_per_cm3": 6.1}, "thermal_conductivity": {"method": "Calculated by the harmonic theory of Allen and Feldman, in r²SCAN+rVV10 without spin, by our plane-wave PAW DFT code. That relaxed the cell's atoms again at its volume, to 0.003 eV/Å, and found its force constants by perturbation theory, at 500 eV and Γ. They were interpolated to 4×4×4 wavevectors, with the long-ranged forces of the Born charges. A mode's diffusivity sums its couplings to the others by the heat flux, and we gave that sum's delta function a Gaussian's standard deviation of 1.1 meV, which is four spacings of the lower half of the modes. The modes have Bose–Einstein statistics, and the structure is frozen at every temperature. Anharmonicity, the long free paths of sound waves, any electrons' heat and a film's interfaces are left out.", "known_error": "It usually reads low, and it failed its check on films. For about 55 bulk oxide glasses at room temperature, it gave a median 0.8 of the measured value, and 0.65 to 1.1 for eight in ten. About a quarter of those were measured as diffusivities, which we multiplied by our own heat capacities. For 19 oxide and nitride films the median was 0.8 too, but that range was 0.5 to 1.6, and it predicted the changes between one laboratory's films no better than assuming none. In–Zn and In–Ga–Zn oxides read 0.45 to 0.75, and no oxide of Hf or Zr could be checked. Other temperatures are nearly unchecked, and the cold values can be much lower still, as Si₃N₄'s was at 100 K.", "cautions": ["Some of these results are doubtful; see the notes after them."], "at_300_k_w_per_m_k": 0.915, "along_x_y_and_z_at_300_k_w_per_m_k": [0.897, 0.885, 0.965], "by_temperature_w_per_m_k": {"100 K": 0.438, "150 K": 0.62, "200 K": 0.753, "250 K": 0.848, "300 K": 0.915, "400 K": 1.0, "500 K": 1.05, "600 K": 1.08}, "notes_on_the_results": {"cautions": ["In this cell, some interpolated modes away from Γ are imaginary, and are left out."]}}, "dielectric_response": {"method": "Perturbation theory in r²SCAN+rVV10 by our DFT code, on a shifted 2×2×2 mesh, with the ions' part from the harmonic modes at Γ. One soft mode can dominate that part in a cell.", "known_error": "These weren't themselves checked against measurements. In 356 oxide cells both constants were a median 2% above those of a method in VASP, whose static constant erred by about 25% against measured oxides. That one was 1.6 to 1.8 times too high for five of nine films with much La or Zr, and only 0.4 to 0.6 of the four highest measured constants, those of Nb₂O₅, SrTa₂O₆, LaLuO₃ and a bismuth borate.", "electronic_dielectric_constant": 4.6, "static_dielectric_constant": 24.4, "mean_born_charges_e": {"O": -2.55, "Ta": 5.9, "Zr": 5.25}}, "run_times": ["r²SCAN+rVV10 relaxation, perturbation theory with a field and Allen–Feldman sums in our DFT code (103 atoms): 541 s on 16 vCPUs (AMD EPYC)."]}